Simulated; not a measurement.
{"formula": "MgCo4In6", "space_group": "I-42m", "property": "electric field gradients and quadrupole couplings", "method": {"name": "r²SCAN", "program": "dft", "known_error": "In our tests on 74 crystals, none a known magnet or with a U, 83 quadrupole couplings lay typically 10% from the measured ones, but small ones can be far off, and in four salts with nearly degenerate d orbitals Fe's Mössbauer splittings were mostly 1.6 to 3 times too large."}, "notes": ["The gradients are for atoms at rest. Vzz is the tensor's principal value of largest size. A coupling is the size of eQVzz/h, for the isotope's tabulated quadrupole moment Q (Stone, IAEA, INDC(NDS)-0833, 2021). A site's number counts its element's sites in the structure's order.", "Spin–orbit coupling is left out, which can move the gradients at and beside In. In our tests it moved some heavy elements' by next to nothing, and Bi's in Bi₂Se₃ by over half.", "The remaining notes are on the crystal's structure and ground state.", "r²SCAN puts the magnetic metals Cr, Fe and Co too low in energy beside many of their compounds, so one that has been made can seem unstable, most of all where that element is among its competing phases.", "r²SCAN can give a metal moments that are too large, or that the real one lacks, and can choose the wrong order."], "caution": "Some of these results are doubtful; see the notes after them.", "structure": {"cell": {"a": 6.669, "c": 9.625}, "sites": [["Mg", "2a", 0, 0, 0], ["Co", "8i", 0.1539, 0.1539, 0.4396], ["In", "4c", 0, 0.5, 0], ["In", "8i", 0.1762, 0.1762, 0.7255]], "relaxed_in": "r²SCAN", "starting_structure": "a calculated one from the Alexandria database"}, "values": {"sites": {"Mg": {"Vzz_1e21_V_per_m2": 0.55, "asymmetry": 0.46, "isotope": "25Mg", "quadrupole_coupling_size_MHz": 2.66, "highest_NQR_line_MHz": 0.768}, "Co": {"Vzz_1e21_V_per_m2": 1.43, "asymmetry": 0.94, "isotope": "59Co", "quadrupole_coupling_size_MHz": 14.5, "highest_NQR_line_MHz": 2.81}, "In1": {"Vzz_1e21_V_per_m2": -29.0, "asymmetry": 0.53, "Vzz_axis": "at right angles to c", "isotope": "115In", "quadrupole_coupling_size_MHz": 541, "highest_NQR_line_MHz": 88.1}, "In2": {"Vzz_1e21_V_per_m2": -23.5, "asymmetry": 0.1, "Vzz_axis": "towards a neighbouring Co", "isotope": "115In", "quadrupole_coupling_size_MHz": 439, "highest_NQR_line_MHz": 73.2}}}, "ground_state": {"method": "r²SCAN", "program": "dft", "energy_above_hull_meV_per_atom": 65, "magnetic_order": "antiferromagnetic"}, "notes_on_the_results": {"notes": ["By Löwdin's projections, In1's p orbital along the axis of Vzz holds 0.95 electrons, and the two across it 0.67 each on average; In2's p orbital along the axis of Vzz holds 0.95 electrons, and the two across it 0.65 each on average. These counts move charge from anions to cations, so they compare only between sites with like neighbours, and to about 0.03 electron. In our tests such counts followed large changes of a gradient, but not always those of about 10%.", "At Mg and Co, a coarser mesh of k-points may change the gradient by up to a quarter, or by 0.04 × 10²¹ V/m² where it is small.", "The gradients are those of the magnetic state, whose order, uneven filling of the orbitals or slight distortion can give a site a gradient or an asymmetry that the structure's symmetry forbids. Where it makes a site's atoms differ, the largest is given. Vzz runs from −23.5 to −22.5 at In2 and from −0.23 to +1.43 at Co. An NQR line leaves out the hyperfine field of that order, which would split it.", "Where the asymmetry is near 1, Vzz's sign and axis say little.", "The remaining notes are on the crystal's structure and ground state.", "In its magnetic order, a distortion strains the crystal by up to 0.6% and shifts atoms by up to 0.03 Å, which is averaged out in the structure that is given."]}, "run_times": {"this_property": ["r²SCAN single point with electric field gradients, 2 runs (22 atoms, spin-polarised): 4.0 min (216 k-points) and 4.6 min (500 k-points) on 16 vCPUs (Intel Xeon).", "r²SCAN single point (22 atoms, 216 k-points, spin-polarised): 6.5 min on 16 vCPUs (Intel Xeon).", "Together these used 4.1 vCPU-hours."]}}